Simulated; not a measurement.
{"formula": "CdO", "space_group": "R3m", "property": "band gap", "method": {"name": "HSE06, without phonons or spin–orbit coupling, but for the values that name the coupling", "program": "dft", "known_error": "In our tests on 31 oxides and halides of Zn, Cd, Ga, In, Ge, Sn or Sb, HSE06's gap was nearly always narrower than the measured one, by 0.55 eV on average."}, "notes": ["The change that spin–orbit coupling makes to the gap is from HSE06 made self-consistent with it."], "values": {"band_gap_eV": 1.06, "gap_type": "direct", "valence_top_at": "Γ", "conduction_bottom_at": "Γ", "least_direct_gap_eV": 1.06, "band_gap_with_spin_orbit_eV": 1.04, "least_direct_gap_with_spin_orbit_eV": 1.04}, "measured": ["Measured on CdO (rock-salt, Fm-3m): band gap 0.8 eV (298 K, indirect).", "Measured on CdO (Fm-3m): optical gap 2.3 eV (direct).", "Measured on CdO (Fm-3m): optical gap 2.5 eV (direct).", "Measured on CdO (Fm-3m): smallest direct gap 2.28 eV (100 K, thermoreflectance).", "Measured on CdO (phase not stated): smallest direct gap 2.28 eV (100 K, thermoreflectance).", "Measured on CdO (rocksalt, Fm-3m): smallest direct gap 2.3 eV (optical band gap)."], "structure": {"cell": {"a": 3.618, "c": 25.872}, "sites": [["Cd", "3a", 0, 0, 0], ["Cd", "3a", 0, 0, 0.2219], ["Cd", "3a", 0, 0, 0.4441], ["O", "3a", 0, 0, 0.0852], ["O", "3a", 0, 0, 0.3075], ["O", "3a", 0, 0, 0.5293]], "relaxed_in": "r²SCAN", "starting_structure": "a calculated one from the Alexandria database"}, "ground_state": {"method": "r²SCAN", "program": "dft", "energy_above_hull_meV_per_atom": 84, "band_gap_eV": 0.12, "magnetic_order": "none"}, "notes_on_the_results": {"notes": ["The remaining notes are on the crystal's structure and ground state.", "The crystal lies 84 meV per atom above another structure of this formula, a measured one (COD 9006671) in space group Fm-3m."]}, "run_times": {"this_property": ["HSE06 single point (6 atoms, 200 k-points): 15 s on 16 vCPUs (AMD EPYC).", "r²SCAN+SOC single point with band energies (6 atoms, 121 k-points, with a search for the band edges over many further k-points): 9 s on 16 vCPUs (AMD EPYC).", "HSE06+SOC single point (6 atoms, 200 k-points): 98 s on 16 vCPUs (AMD EPYC).", "Together these used 33 vCPU-minutes."]}}